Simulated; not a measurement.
{"formula": "K2TlGaBr4", "space_group": "P2/m", "property": "orbital make-up of the electronic states", "method": {"name": "r²SCAN+rVV10, with Löwdin's projections of the states", "program": "our DFT code", "known_error": "In our tests on 61 crystals, our DFT code and VASP agreed within 0.05 eV on a centre and 1 point on a share nine times in ten, but another choice of orbitals often changes a share by 10 to 60% of itself, and typically moves a centre by 0.1 eV, or by 0.3 for an early metal's d and 0.7 for a metal's p."}, "notes": ["Our DFT code projects the states on free atoms' orbitals, made orthogonal by Löwdin's method, and our own script averages over energy, so counts and shares are approximate.", "A shell's centre is the mean energy of the middle 80% of its filled states, over all its element's atoms, and its marks are the means around their 10% and 90% points. Its count includes its share of the bonds, so a formally empty shell has one too.", "Energies are from the valence-band top, and states are counted down to −17 eV. A shell may have gaps between its marks, so its centre is a mean and needn't be a level. Weight in a distant band can pull a mark far out, and the centre too.", "The shares of the highest filled and the lowest empty state are means over any states that are degenerate with them. Those within 0.3 eV can differ, since a flatter band nearby can outweigh that state.", "The rest of the states lies in shells that aren't named, such as most elements' outer s, or in no orbital, as between the atoms. Most metals' empty p shells aren't projected on, so their neighbours' counts and shares take in part of that weight.", "These states are calculated without spin–orbit coupling, which would split Br 4p and Tl 6p.", "The remaining notes are on the crystal's structure and ground state.", "Without spin–orbit coupling, the gap in r²SCAN+rVV10 of a halide of Tl or Pb is typically about 10% too narrow.", "With spin–orbit coupling a gap in r²SCAN+rVV10 is usually too narrow, so it needn't be nearer the real one than the gap without."], "structure": {"cell": {"a": 7.964, "b": 4.581, "c": 7.945, "beta": 109.36}, "sites": [["K", "1a", 0, 0, 0], ["K", "1f", 0, 0.5, 0.5], ["Tl", "1e", 0.5, 0.5, 0], ["Ga", "1g", 0.5, 0, 0.5], ["Br", "2m", 0.2486, 0, 0.7408], ["Br", "2n", 0.2547, 0.5, 0.26]], "relaxed_in": "r²SCAN+rVV10", "starting_structure": "a calculated one from the Alexandria database"}, "values": {"filled_shells": {"K 3p": {"electrons_per_atom": 6.0, "centre_eV": -12.39, "lower_mark_eV": -12.6, "upper_mark_eV": -12.2}, "Tl 6s": {"electrons_per_atom": 2.0, "centre_eV": -3.33, "lower_mark_eV": -4.4, "upper_mark_eV": -0.2}, "Tl 6p": {"electrons_per_atom": 0.8, "centre_eV": null, "lower_mark_eV": null, "upper_mark_eV": -1.5}, "Ga 4s": {"electrons_per_atom": 2.0, "centre_eV": -2.71, "lower_mark_eV": -4.1, "upper_mark_eV": -0.1}, "Ga 4p": {"electrons_per_atom": 0.8, "centre_eV": null, "lower_mark_eV": null, "upper_mark_eV": -1.6}, "Br 4p": {"electrons_per_atom": 5.6, "centre_eV": -1.57, "lower_mark_eV": -2.7, "upper_mark_eV": -0.6}}, "shares_within_0.3_eV_of_the_valence_band_top_percent": {"Br 4p": 65, "Ga 4s": 21, "Tl 6s": 12, "the rest": 2}, "shares_within_0.3_eV_of_the_conduction_band_bottom_percent": {"Ga 4p": 43, "Tl 6p": 26, "Br 4p": 3, "the rest": 28}, "shares_of_the_highest_filled_state_percent": {"Br 4p": 66, "Ga 4s": 28, "Tl 6s": 4, "the rest": 2}, "shares_of_the_lowest_empty_state_percent": {"Ga 4p": 39, "Tl 6p": 26, "the rest": 34}}, "ground_state": {"method": "r²SCAN+rVV10", "program": "our DFT code", "energy_above_hull_meV_per_atom": 84, "magnetic_order": "none"}, "notes_on_the_results": {"notes": ["Part of Tl 6p lies far down, among the s bands, which pull its lower mark down to −13.9 eV, and can pull its centre too, which comes out at −3.81 eV, so neither is given as a value.", "Part of Ga 4p lies far down, among the s bands, which pull its lower mark down to −13.8 eV, and can pull its centre too, which comes out at −3.34 eV, so neither is given as a value.", "The highest energy at which K 3p holds most of the states is −12.14 eV, and the next band begins 2.25 eV above that."]}, "run_times": {"this_property": ["Our DFT code, r²SCAN+rVV10 single point with density of states (8 atoms, 96 k-points, 768-point k-mesh for the density of states): 34 s on 16 vCPUs (Intel Xeon)."]}}